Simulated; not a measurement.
{"material": "amorphous Ge₄₈Si₁₂Se₄₀", "family": "infrared chalcogenide glasses", "design": {"base": "Ge", "second": "Se", "second_percent": 40, "third": "Si", "third_percent": 12, "fourth": null, "fourth_percent": 0}, "nominal_atomic_percent": {"Ge": 48.0, "Se": 40.0, "Si": 12.0}, "method": "One cell of this glass, which learned potentials quenched from the melt and DFT then relaxed. One cell's values scatter about the glass's. The melts were cooled under a load, which was chosen to bring six trial glasses near their measured densities. So fast a quench leaves more disorder than a real glass has, and the composition may really crystallise or unmix. VASP then calculated the cells in r²SCAN+rVV10 at one k-point, without spin. A learned potential proposes how the ions follow a strain or a field, and directions in which it slides are pinned. That can leave one cell's modulus a fifth too high. The moduli are Voigt's averages, an upper bound. Neighbours are counted within 0.4 Å of the sum of their covalent radii but not across four-membered rings, and their means are over the atoms. The mean bond length averages each kind of bond's median. The formation energy is from the elements' crystals and molecules, with no correction. The electrons' responses are plain r²SCAN's. The spectrum is of independent electrons on a finer mesh, with the empty bands raised by HSE06's shift. Tauc's line is fitted where α is 100,000 to 400,000 per cm. The index is at 1550 nm, from that spectrum alone. The index leaves out the defects' absorption, below the Tauc gap or under 0.25 eV in r²SCAN. A nearly gapless cell's index can be a fifth from the others'.", "check_against_measurements": {"summary": "Against measurements on chalcogenide films and glasses, this method's mean error, and its root-mean-square error in a change, were: density 3% low and 4% (32 cases, and 1 with no value); Young's modulus 14% low and 20% (32 cases); index 7% high and 11% (18 cases); dielectric constant κ 4% high and 24% (8 cases, and 2 with no value); Tauc gap 22% low and 29% (27 cases). Over amorphous materials of all sorts, they were 1% high and 2% for 50 bond lengths, and 1% high and 13% for 53 coordination numbers. Between like materials the Tauc gap did no better than predicting no change. There were too few cases to judge dielectric constant κ. No formation energy or thermal conductivity was compared.", "properties": {"density": {"bar": "met", "least_change_taken_as_resolved": "10%"}, "Young's modulus": {"bar": "missed, with an error in a change of 20%, against a bar of 13% and 44% for predicting no change", "least_change_taken_as_resolved": "22%"}, "refractive index": {"bar": "missed, with an error in a change of 11%, against a bar of 3.5% and 22% for predicting no change", "least_change_taken_as_resolved": "13%"}, "mean bond length": {"bar": "missed, with an error in a change of 2.7% among films, against a bar of 2% and 22% for predicting no change", "least_change_taken_as_resolved": "4%"}, "mean coordination number": {"bar": "missed, with an error in a change of 13% (15% among films), against a bar of 10% and 69% for predicting no change", "least_change_taken_as_resolved": "17%"}}, "failed": {"Tauc gap, between like materials": "an error in a change of 29%, against a bar of 9% and 24% for predicting no change"}}, "atoms_in_the_cell": {"Ge": 48, "Se": 40, "Si": 12}, "density_g_per_cm3": 4.674, "youngs_modulus_gpa": 48.798, "mean_coordination": 3.18, "mean_bond_length_angstrom": 2.466, "formation_energy_ev_per_atom": -0.079, "static_dielectric_constant": 20.038, "refractive_index": 4.1, "tauc_gap_ev": 0.74, "bulk_modulus_gpa": 32.386, "shear_modulus_gpa": 19.537, "electronic_dielectric_constant": 12.89, "hse06_gap_between_levels_at_gamma_ev": 0.81, "failures": [], "structure_from_the_learned_potential": {"cubic_cell_side_angstrom": 13.595, "positions_angstrom": {"Ge": [[3.055, 4.059, 2.742], [10.778, 10.55, 8.033], [3.089, 10.927, 8.41], [7.345, 8.9, 8.031], [13.307, 5.862, 12.308], [10.585, 4.219, 3.943], [7.018, 3.43, 1.549], [0.808, 0.968, 9.151], [9.206, 6.623, 4.43], [11.604, 9.893, 12.359], [13.33, 12.412, 9.784], [10.006, 11.89, 2.186], [1.277, 6.635, 6.931], [11.184, 11.939, 10.94], [1.445, 7.839, 3.079], [1.229, 0.443, 5.525], [12.953, 4.815, 0.909], [12.672, 3.992, 9.162], [6.7, 2.062, 3.665], [0.945, 5.341, 2.742], [5.096, 5.01, 1.562], [1.405, 7.744, 12.487], [7.612, 8.142, 3.1], [3.797, 7.948, 13.257], [4.895, 12.872, 1.412], [11.434, 7.504, 11.484], [11.31, 5.76, 7.963], [9.13, 11.177, 4.475], [8.87, 0.391, 1.3], [8.632, 1.619, 5.103], [5.44, 6.94, 3.052], [2.062, 4.26, 6.86], [1.123, 4.655, 10.437], [2.496, 13.374, 7.648], [8.871, 12.868, 10.057], [4.959, 6.501, 5.459], [8.146, 8.869, 0.851], [12.453, 1.915, 7.927], [13.054, 4.322, 4.489], [12.769, 12.494, 5.318], [8.976, 4.388, 0.095], [0.357, 2.683, 6.125], [0.966, 8.54, 8.653], [3.825, 4.264, 5.146], [4.638, 1.951, 5.064], [6.282, 10.689, 0.483], [7.871, 6.705, 13.302], [6.173, 12.464, 6.986]], "Se": [[13.194, 11.216, 7.706], [5.051, 4.781, 11.313], [5.11, 9.832, 12.013], [3.701, 12.106, 3.436], [12.034, 7.869, 9.102], [5.712, 2.029, 13.59], [4.739, 10.647, 6.593], [9.87, 13.09, 7.733], [11.366, 3.587, 11.2], [10.565, 9.716, 5.69], [7.011, 10.102, 4.269], [6.019, 4.134, 7.93], [0.629, 10.583, 4.633], [3.788, 8.504, 2.044], [8.693, 6.861, 6.891], [4.835, 0.894, 7.349], [10.687, 5.391, 1.695], [7.266, 4.898, 4.487], [5.456, 7.666, 9.01], [12.266, 12.586, 2.519], [9.407, 3.084, 6.906], [1.365, 10.82, 0.982], [10.387, 1.684, 3.513], [2.905, 3.656, 8.981], [7.762, 12.337, 12.858], [6.773, 11.657, 9.237], [4.456, 0.031, 11.325], [2.657, 7.739, 5.275], [11.453, 13.583, 12.716], [2.703, 1.758, 2.026], [12.894, 2.428, 0.846], [11.94, 8.743, 2.204], [12.679, 6.378, 5.878], [6.955, 13.342, 2.861], [2.164, 7.068, 10.273], [8.601, 9.137, 10.246], [1.126, 1.809, 11.428], [8.537, 5.305, 9.996], [1.449, 11.356, 11.136], [8.035, 1.505, 10.617]], "Si": [[6.292, 5.671, 9.61], [3.005, 0.587, 3.961], [5.492, 6.177, 13.084], [8.406, 12.961, 5.974], [12.574, 1.933, 12.242], [8.99, 7.166, 11.253], [13.332, 10.551, 2.583], [4.64, 11.567, 10.329], [6.576, 0.585, 12.082], [7.83, 4.731, 6.686], [10.376, 9.865, 0.877], [0.428, 9.976, 12.658]]}}, "structure_relaxed_by_dft": {"cubic_cell_side_angstrom": 13.537, "positions_angstrom": {"Ge": [[3.05, 3.991, 2.726], [10.614, 10.164, 7.892], [3.03, 10.892, 8.436], [7.392, 8.889, 7.982], [13.244, 5.849, 12.314], [10.394, 4.252, 4.006], [7.023, 3.406, 1.563], [1.195, 1.51, 9.072], [9.697, 7.238, 4.534], [11.512, 9.876, 12.338], [13.208, 12.555, 9.463], [9.964, 11.895, 2.12], [1.32, 6.585, 6.995], [11.179, 11.9, 10.85], [1.507, 7.8, 3.053], [1.169, 0.353, 5.548], [12.861, 4.825, 0.969], [12.57, 4.03, 9.089], [6.668, 2.162, 3.729], [0.948, 5.282, 2.797], [5.082, 4.977, 1.565], [1.409, 7.731, 12.477], [7.668, 8.045, 3.17], [3.796, 7.919, 13.224], [4.857, 12.839, 1.404], [11.381, 7.465, 11.511], [11.186, 5.783, 7.932], [8.969, 11.159, 4.334], [8.866, 0.504, 1.332], [8.583, 1.587, 5.111], [5.476, 6.864, 3.101], [2.003, 4.167, 6.764], [1.011, 4.813, 10.349], [2.475, 13.334, 7.7], [8.859, 12.711, 9.952], [4.919, 6.477, 5.503], [8.069, 8.812, 0.894], [12.452, 1.841, 8.023], [12.901, 4.253, 4.456], [12.646, 12.317, 5.304], [8.961, 4.315, 0.138], [0.255, 2.607, 6.079], [1.033, 8.631, 8.621], [3.811, 4.242, 5.118], [4.588, 1.917, 5.053], [6.231, 10.681, 0.536], [7.845, 6.637, 13.269], [6.096, 12.387, 6.925]], "Se": [[12.968, 10.995, 7.603], [4.965, 4.792, 11.229], [5.166, 9.77, 11.946], [3.706, 11.992, 3.417], [12.012, 7.847, 9.145], [5.746, 2.108, 13.443], [4.655, 10.555, 6.607], [9.868, 12.853, 7.654], [11.374, 3.692, 11.228], [10.526, 9.569, 5.327], [6.88, 10.054, 4.191], [5.98, 4.136, 7.897], [0.588, 10.417, 4.585], [3.888, 8.507, 2.045], [8.621, 6.849, 6.822], [4.832, 0.894, 7.343], [10.58, 5.419, 1.745], [7.129, 4.75, 4.432], [5.482, 7.694, 8.996], [12.264, 12.527, 2.435], [9.299, 3.034, 6.928], [1.431, 10.816, 0.908], [10.37, 1.66, 3.532], [2.83, 3.432, 8.941], [7.751, 12.275, 12.827], [6.729, 11.531, 9.208], [4.434, 0.038, 11.288], [2.651, 7.751, 5.308], [11.256, 0.057, 12.559], [2.714, 1.674, 1.994], [12.758, 2.435, 0.88], [11.944, 8.693, 2.054], [12.668, 6.318, 5.907], [6.909, 13.328, 2.821], [2.228, 7.055, 10.255], [8.645, 9.082, 10.257], [1.154, 1.68, 11.531], [8.506, 5.233, 9.963], [1.316, 11.276, 10.97], [8.046, 1.379, 10.474]], "Si": [[6.271, 5.671, 9.562], [2.972, 0.521, 3.966], [5.464, 6.146, 13.008], [8.341, 12.863, 5.945], [12.521, 1.945, 12.196], [8.967, 7.087, 11.234], [13.329, 10.506, 2.494], [4.591, 11.501, 10.353], [6.579, 0.558, 12.034], [7.748, 4.71, 6.565], [10.261, 9.832, 0.865], [0.406, 9.968, 12.581]]}}, "run_times": ["melt and quench on a learned NEP in LAMMPS, and an anneal on PET-MAD-S 1.6, 6 runs (100 atoms): 1,305 to 1,998 s each on 4 vCPUs (AMD EPYC).", "r²SCAN+rVV10 relaxation in VASP, 6 runs (100 atoms): 368 to 633 s each on 16 vCPUs (Intel Xeon).", "r²SCAN response to a field in VASP, 4 runs (100 atoms): 1,349 to 2,569 s each on 16 vCPUs (AMD EPYC, Intel Xeon).", "r²SCAN+rVV10 force constants in VASP, 4 runs (100 atoms): 333 to 615 s each on 16 vCPUs (AMD EPYC, Intel Xeon).", "r²SCAN+rVV10 elastic constants in VASP, 6 runs (100 atoms): 548 to 1,090 s each on 16 vCPUs (AMD EPYC, Intel Xeon).", "HSE06 levels in VASP, 4 runs (100 atoms): 112 to 177 s each on 16 vCPUs (AMD EPYC, Intel Xeon).", "r²SCAN optical spectrum in VASP, 4 runs (100 atoms): 319 to 616 s each on 16 vCPUs (AMD EPYC, Intel Xeon)."]}